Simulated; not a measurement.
{"material": "amorphous SiO₂/largely crystalline HfO₂ with an oxide layer of 50% Nb and 50% Tb", "family": "dipole layers between amorphous silica and largely crystalline hafnia", "design": {"dopant": "Nb", "codopant": "Tb", "share": 50}, "added_cations_1e14_per_cm2": {"Nb": 3.63, "Tb": 3.63}, "method": "Learned potentials made this structure. NEP89 quenched the two films, and PET-MAD relaxed them, and then, with every mass set to 25 u, melted the middle of the stack at 5000 K, held it at 3200 K for 4.5 ps, cooled it to 1400 K in 9 ps and then to 100 K, and relaxed it. r²SCAN in our DFT code at 500 eV (PAW, Γ point, dipole correction) then relaxed it for up to 12 steps, towards 0.12 eV/Å. Atoms tagged 0 stayed where the potentials put them, and those tagged 2 moved as one body. The undoped stacks' and crystalline oxides' values were calculated beforehand in our DFT code, with the same PAW files. A threshold shift is the vacuum step of a blank, which is the same stack with a layer of HfO₂, less this stack's. The learned potential is poor for open 4f shells, so it melted Y in place of Tb, and only the DFT relaxation tells the two apart. There Tb is trivalent, with its 4f electrons held in the core, so their levels are left out of the gap.", "check_against_measurements": "This method missed its check: for six elements, differences between mean shifts were 0.32 V off, where 0.25 was allowed and predicting no change gives 0.44. That supports a large change's direction, and not its size. The other quantities are unchecked. No measured shift was compared for Nb. No measured shift was compared for Tb.", "limits": "There is no silicon channel, gate metal or fixed charge, and the layer was put at the interface by hand. The potentials have no explicit long-range electrostatics. PET-MAD's energies favour large dipoles more than r²SCAN's do, so it probably exaggerates differences between layers. The slab's free faces can set its gap. The melt's height is fixed by an assumed volume for each oxide, which the added thickness mostly repeats.", "note": "This is one small glass. Its step scatters from glass to glass by 0.6 to 1.2 V, depending on the layer, so only the mean of many is a prediction. A state's shares are as our DFT code divides it among the atoms, and another division would give other shares.", "caution": "Some of these results are doubtful; see the notes after them.", "zero_of_the_shifts": "The blank only adds HfO₂ to HfO₂, which should shift nothing, yet its vacuum step lies 0.26 ± 0.05 V from that of the stack with no layer, for an unknown cause. So the zero of these shifts is unsure by about that much, and those from the blank were mostly more negative than the measured ones. This layer's mean shift is negative from the blank and positive from the stack with no layer, so the calculation doesn't show which way it moves a threshold.", "threshold_shift_of_all_cells_V": {"mean": -0.138, "standard_error": 0.072, "cells": 128, "mean_from_the_stack_with_no_layer": 0.127}, "r2SCAN": {"vacuum_step_hafnia_less_silica_eV": 0.266, "slab_gap_eV": 2.921, "highest_filled_state_shares": {"Si": 0.0, "O": 0.95, "Hf": 0.05, "Tb": 0.0, "Nb": 0.0}, "lowest_empty_state_shares": {"Si": 0.01, "O": 0.35, "Hf": 0.0, "Tb": 0.02, "Nb": 0.61}, "threshold_shift_V": -2.045, "largest_force_left_eV_per_angstrom": 0.078, "dopants": {"Nb": {"effective_coordination_number": 4.67, "oxygen_bond_angstrom": 1.913, "share_of_its_oxygens_on_Si": 0.18, "share_of_its_oxygens_on_Hf": 0.47}, "Tb": {"effective_coordination_number": 5.35, "oxygen_bond_angstrom": 2.251, "share_of_its_oxygens_on_Si": 0.2, "share_of_its_oxygens_on_Hf": 0.6}}, "Si_O_Si_bridges": 45, "oxygens_on_one_Si": 6, "O_O_bonds": 0}, "structure_from_the_learned_potentials": {"cell_angstrom": [10.5, 10.5, 30.0], "elements": "Si O O Si O O O O O O O O O O Si O O O O Si O Si O Si O O O Si O O Si O Si Si O O O O O Si O O Si Si Si Si Si O O O O O O Si Si O O O Si Si Si Si O O O O O O Si Si O O O O O Hf O O Hf Hf O O O Hf Hf O Hf O Hf O O Hf O O O O O O O O O O Hf Hf O Hf O Hf Hf Hf O O Hf O O O O O O O O Hf O O O O O O Hf O O Hf O Hf Hf O Hf O Hf Hf Hf O O O O Tb O Nb O O O O O O O O O Nb O O O Nb Tb Nb O O Tb Tb", "tags": "011000001100101101111111010100100110011011101011111001101100001100000110122221121212221222111222221221211121111121112211121121211222111122212122111111111111111111111111", "positions_angstrom": [[5.218, 5.362, 8.197], [1.393, 6.383, 12.109], [8.497, 3.934, 9.551], [4.324, 3.213, 6.308], [1.137, 1.319, 6.124], [6.629, 0.207, 6.326], [0.399, 10.289, 8.278], [4.559, 6.758, 7.638], [2.244, 2.396, 10.489], [7.968, 1.443, 18.396], [2.836, 3.386, 5.666], [2.194, 7.564, 6.854], [0.933, 8.196, 10.106], [7.838, 1.337, 8.444], [1.09, 2.861, 9.455], [9.677, 6.272, 10.371], [4.456, 1.588, 6.437], [9.095, 9.31, 10.082], [5.16, 6.74, 12.053], [8.2, 1.219, 13.479], [5.247, 5.406, 9.8], [4.399, 9.803, 9.61], [3.522, 0.152, 10.69], [6.378, 2.638, 11.683], [0.028, 6.51, 5.706], [8.588, 10.378, 12.587], [10.154, 7.907, 7.859], [0.308, 7.145, 11.191], [5.563, 3.87, 5.432], [4.366, 4.037, 7.731], [0.138, 3.028, 13.834], [4.326, 9.26, 6.486], [7.028, 4.199, 6.134], [9.692, 5.011, 9.337], [7.324, 8.224, 11.895], [3.38, 8.829, 8.85], [7.637, 2.713, 6.342], [5.404, 8.898, 10.46], [6.567, 6.912, 17.661], [1.472, 2.885, 6.403], [3.442, 4.757, 11.719], [4.982, 9.197, 13.048], [5.712, 8.249, 11.907], [0.607, 7.782, 6.536], [2.118, 5.012, 12.709], [0.201, 0.11, 6.657], [8.678, 9.059, 11.666], [5.013, 2.243, 10.867], [2.292, 2.415, 19.58], [6.707, 1.858, 13.08], [0.916, 3.887, 12.655], [1.792, 2.91, 7.994], [9.182, 0.542, 6.345], [4.966, 5.271, 11.392], [8.567, 2.302, 9.56], [9.522, 5.233, 7.755], [3.431, 1.626, 12.801], [10.189, 2.002, 9.609], [10.381, 8.952, 9.091], [7.81, 1.194, 6.842], [5.103, 0.162, 6.878], [3.623, 8.076, 7.425], [0.648, 4.392, 9.715], [7.629, 2.051, 10.842], [5.194, 0.178, 8.486], [0.514, 9.245, 5.822], [6.644, 5.122, 7.429], [0.252, 3.848, 5.93], [9.777, 5.136, 6.168], [3.523, 1.708, 11.154], [2.702, 4.918, 14.202], [8.309, 4.967, 5.446], [9.084, 4.398, 18.93], [5.48, 8.487, 22.743], [5.481, 5.768, 22.559], [1.983, 7.022, 24.14], [1.982, 5.769, 22.559], [3.645, 10.349, 20.842], [8.988, 5.916, 20.391], [5.478, 1.767, 24.132], [7.174, 1.793, 20.78], [3.728, 0.474, 24.497], [1.728, 7.435, 18.629], [7.229, 9.605, 23.029], [0.23, 4.36, 23.046], [1.977, 3.242, 22.75], [1.894, 6.319, 17.033], [7.226, 2.914, 24.566], [8.976, 1.767, 24.135], [8.979, 3.245, 22.754], [6.103, 4.223, 11.964], [3.756, 3.432, 18.553], [7.586, 9.085, 16.864], [7.229, 8.169, 24.563], [1.973, 0.518, 22.546], [8.984, 5.773, 22.565], [8.976, 0.52, 22.546], [1.982, 8.489, 22.742], [6.316, 6.224, 15.173], [0.227, 2.914, 24.568], [5.478, 0.516, 22.545], [3.768, 4.604, 20.94], [3.729, 4.357, 23.039], [1.826, 0.667, 20.401], [0.325, 4.624, 20.815], [5.385, 5.97, 20.538], [3.731, 8.17, 24.561], [2.164, 6.158, 20.486], [8.58, 0.335, 16.881], [0.548, 3.568, 19.094], [7.108, 7.068, 20.391], [1.459, 10.252, 18.649], [5.48, 7.021, 24.142], [7.32, 9.722, 20.858], [0.318, 7.15, 20.778], [3.85, 7.188, 20.477], [7.226, 0.472, 24.502], [3.733, 5.725, 24.514], [2.285, 4.906, 18.868], [9.068, 9.803, 18.827], [3.873, 6.171, 16.734], [3.73, 9.605, 23.025], [4.84, 3.678, 16.56], [10.128, 2.471, 17.249], [7.23, 5.726, 24.519], [3.413, 0.477, 15.288], [8.98, 8.492, 22.751], [10.423, 1.897, 20.137], [8.792, 0.729, 20.365], [5.48, 3.241, 22.747], [0.238, 5.726, 24.522], [1.976, 1.767, 24.133], [7.253, 4.645, 20.918], [5.544, 0.459, 20.338], [7.3, 8.519, 18.985], [9.151, 7.3, 18.891], [0.231, 9.607, 23.027], [0.225, 0.472, 24.502], [8.982, 7.024, 24.147], [0.2, 8.562, 19.323], [7.229, 4.359, 23.044], [0.204, 9.877, 20.922], [3.727, 2.915, 24.563], [0.234, 8.17, 24.561], [8.076, 0.98, 15.056], [1.394, 0.995, 16.785], [1.229, 2.174, 14.67], [7.69, 7.377, 15.862], [5.709, 9.658, 18.884], [0.474, 4.912, 17.288], [1.235, 7.453, 15.641], [5.044, 2.074, 19.2], [5.348, 4.844, 18.789], [9.751, 3.97, 14.838], [10.328, 10.163, 16.111], [1.93, 9.522, 13.34], [9.942, 8.119, 12.219], [9.274, 4.213, 16.656], [7.413, 4.145, 16.904], [8.493, 8.243, 14.48], [9.008, 6.201, 16.274], [3.486, 10.323, 13.597], [7.053, 3.279, 19.15], [5.578, 5.453, 16.784], [2.548, 2.808, 17.033], [9.474, 2.159, 13.096], [0.117, 8.721, 14.48], [3.339, 3.017, 15.035]]}, "structure_after_r2SCAN": {"cell_angstrom": [10.5, 10.5, 30.0], "elements": "Si O O Si O O O O O O O O O O Si O O O O Si O Si O Si O O O Si O O Si O Si Si O O O O O Si O O Si Si Si Si Si O O O O O O Si Si O O O Si Si Si Si O O O O O O Si Si O O O O O Hf O O Hf Hf O O O Hf Hf O Hf O Hf O O Hf O O O O O O O O O O Hf Hf O Hf O Hf Hf Hf O O Hf O O O O O O O O Hf O O O O O O Hf O O Hf O Hf Hf O Hf O Hf Hf Hf O O O O Tb O Nb O O O O O O O O O Nb O O O Nb Tb Nb O O Tb Tb", "tags": "011000001100101101111111010100100110011011101011111001101100001100000110122221121212221222111222221221211121111121112211121121211222111122212122111111111111111111111111", "positions_angstrom": [[5.218, 5.362, 8.197], [1.398, 6.362, 12.059], [8.51, 3.931, 9.54], [4.324, 3.213, 6.308], [1.137, 1.319, 6.124], [6.629, 0.207, 6.326], [0.399, 10.289, 8.278], [4.559, 6.758, 7.638], [2.265, 2.347, 10.458], [8.081, 1.388, 18.306], [2.836, 3.386, 5.666], [2.194, 7.564, 6.854], [0.952, 8.195, 10.075], [7.838, 1.337, 8.444], [1.1, 2.85, 9.46], [9.687, 6.277, 10.345], [4.456, 1.588, 6.437], [9.087, 9.282, 10.052], [5.141, 6.725, 12.029], [8.226, 1.192, 13.416], [5.288, 5.398, 9.787], [4.431, 9.774, 9.607], [3.58, 0.126, 10.694], [6.382, 2.638, 11.669], [0.028, 6.51, 5.706], [8.49, 10.366, 12.474], [10.154, 7.907, 7.859], [0.325, 7.145, 11.156], [5.563, 3.87, 5.432], [4.366, 4.037, 7.731], [0.218, 2.95, 13.737], [4.326, 9.26, 6.486], [7.028, 4.199, 6.134], [9.704, 5.004, 9.335], [7.364, 8.107, 11.83], [3.38, 8.829, 8.85], [7.637, 2.713, 6.342], [5.451, 8.855, 10.419], [6.714, 6.892, 17.497], [1.472, 2.885, 6.403], [3.44, 4.742, 11.63], [5.089, 9.18, 13.016], [5.756, 8.209, 11.875], [0.607, 7.782, 6.536], [2.127, 4.986, 12.635], [0.201, 0.11, 6.657], [8.675, 9.015, 11.64], [5.035, 2.252, 10.813], [2.413, 2.304, 19.317], [6.731, 1.869, 13.061], [0.962, 3.833, 12.546], [1.792, 2.91, 7.994], [9.182, 0.542, 6.345], [4.968, 5.262, 11.371], [8.575, 2.3, 9.557], [9.522, 5.233, 7.755], [3.514, 1.614, 12.77], [10.194, 1.996, 9.597], [10.381, 8.952, 9.091], [7.81, 1.194, 6.842], [5.103, 0.162, 6.878], [3.623, 8.076, 7.425], [0.66, 4.384, 9.707], [7.632, 2.065, 10.828], [5.194, 0.178, 8.486], [0.514, 9.245, 5.822], [6.644, 5.122, 7.429], [0.252, 3.848, 5.93], [9.777, 5.136, 6.168], [3.56, 1.688, 11.131], [2.717, 4.921, 14.119], [8.309, 4.967, 5.446], [9.229, 4.378, 18.78], [5.633, 8.457, 22.608], [5.634, 5.738, 22.424], [2.136, 6.992, 24.006], [2.135, 5.739, 22.424], [3.802, 10.322, 20.703], [9.116, 5.89, 20.26], [5.631, 1.737, 23.997], [7.32, 1.767, 20.678], [3.881, 0.444, 24.362], [1.855, 7.346, 18.496], [7.382, 9.575, 22.894], [0.383, 4.33, 22.911], [2.13, 3.212, 22.615], [2.04, 6.23, 16.91], [7.379, 2.884, 24.431], [9.13, 1.737, 24.0], [9.132, 3.215, 22.619], [6.085, 4.216, 11.97], [3.901, 3.406, 18.406], [7.782, 9.063, 16.755], [7.382, 8.139, 24.428], [2.126, 0.488, 22.41], [9.137, 5.743, 22.43], [9.129, 0.49, 22.411], [2.135, 8.459, 22.607], [6.454, 6.195, 15.035], [0.38, 2.884, 24.433], [5.631, 0.486, 22.41], [3.917, 4.557, 20.787], [3.882, 4.327, 22.904], [1.976, 0.61, 20.274], [0.469, 4.584, 20.682], [5.519, 5.939, 20.41], [3.884, 8.14, 24.426], [2.302, 6.118, 20.358], [8.768, 0.337, 16.794], [0.675, 3.522, 18.994], [7.23, 7.036, 20.222], [1.619, 10.156, 18.545], [5.633, 6.991, 24.006], [7.478, 9.689, 20.705], [0.455, 7.114, 20.66], [3.982, 7.149, 20.345], [7.379, 0.442, 24.367], [3.886, 5.696, 24.379], [2.415, 4.842, 18.748], [9.252, 9.787, 18.699], [4.017, 6.107, 16.62], [3.884, 9.575, 22.89], [5.012, 3.631, 16.399], [10.221, 2.384, 17.106], [7.384, 5.696, 24.384], [3.51, 0.422, 15.24], [9.134, 8.462, 22.616], [10.575, 1.861, 20.028], [8.936, 0.696, 20.256], [5.633, 3.211, 22.612], [0.391, 5.696, 24.387], [2.129, 1.737, 23.998], [7.406, 4.626, 20.783], [5.691, 0.426, 20.195], [7.451, 8.509, 18.845], [9.292, 7.267, 18.759], [0.384, 9.577, 22.892], [0.378, 0.442, 24.367], [9.136, 6.994, 24.012], [0.35, 8.514, 19.201], [7.382, 4.329, 22.909], [0.36, 9.838, 20.794], [3.88, 2.885, 24.428], [0.388, 8.14, 24.426], [8.143, 0.936, 14.983], [1.587, 0.968, 16.734], [1.336, 2.123, 14.546], [7.828, 7.35, 15.745], [5.842, 9.623, 18.739], [0.614, 4.829, 17.143], [1.415, 7.402, 15.541], [5.175, 2.043, 19.064], [5.486, 4.822, 18.643], [9.846, 3.925, 14.712], [10.506, 10.16, 15.995], [2.045, 9.485, 13.246], [9.978, 8.13, 12.172], [9.407, 4.179, 16.539], [7.547, 4.131, 16.789], [8.588, 8.249, 14.364], [9.166, 6.172, 16.113], [3.583, 10.293, 13.55], [7.182, 3.245, 19.037], [5.733, 5.406, 16.64], [2.68, 2.867, 16.851], [9.543, 2.071, 13.01], [0.248, 8.68, 14.43], [3.468, 3.016, 14.887]]}, "notes_on_the_results": {"known_limit": "Where our DFT code holds a lanthanide's 4f shell in the core, it uses pslibrary's PAW files with an added f projector. That projector was set by agreement with VASP, so a repeat in VASP isn't wholly independent. "}, "run_times": ["melt and quench of 2 cells with the learned potential PET-MAD, 64 runs (168 atoms): 2,110 to 5,756 s each on 4 vCPUs (AMD EPYC, Intel Xeon).", "r²SCAN relaxation in our DFT code, 128 runs (168 atoms): 141 to 1,227 s each on 16 vCPUs (AMD EPYC, Intel Xeon).", "HSE06 single point in our DFT code, 4 runs (168 atoms): 643 to 1,823 s each on 16 vCPUs (AMD EPYC, Intel Xeon)."]}